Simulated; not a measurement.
{"formula": "(NH4)(N3)", "space_group": "Pmna", "property": "refractive index and optical absorption", "method": {"name": "r²SCAN+rVV10 by independent particles, moved to HSE06's gap, without excitons, local fields, phonons or spin–orbit coupling", "program": "dft", "known_error": "In our tests on three crystals of molecules or rare-gas atoms the refractive index was 6 to 9% too high, partly because their relaxed cells are denser than the measured ones."}, "notes": ["Local fields, which are strong in a molecule or a molecular ion, would lower the index most along its bonds, and can halve the birefringence.", "The onsets rest on HSE06's gap, which is too narrow in such crystals, and leave out excitons, which lower a real edge and so take back much of that error, or reverse it. In our two tests, that gap lay 0.3 and 0.4 eV above the measured edge of absorption.", "Coordinates of k are in the reciprocal axes of the conventional cell.", "The remaining notes are on the crystal's structure and ground state.", "r²SCAN makes azides too stable beside N₂. So an azide can seem stable though the real one would release energy by giving off N₂.", "In a crystal of molecules, the gap in r²SCAN+rVV10 was typically 35 to 45% narrower than by G₀W₀ in our tests."], "values": {"refractive_index_at_long_wavelengths": 1.76, "electronic_permittivity": 3.09, "refractive_index_at_589_nm": 1.8, "refractive_index_at_589_nm_by_polarisation": {"along a": 1.93, "along b": 1.54, "along c": 1.89}, "birefringence_at_long_wavelengths": 0.354, "birefringence_at_589_nm": 0.388, "abbe_number": 28, "onset_of_direct_absorption_at_1_per_μm_eV": 5.87, "onset_above_band_gap_eV": 0.34, "onset_of_direct_absorption_at_10_per_μm_eV": 6.02, "direct_absorption_at_589_nm_per_μm": 0, "efficiency_of_an_ideal_solar_cell_0.5_μm_thick_by_direct_absorption_percent": 0.0}, "measured": ["Measured: refractive index 1.606 (powder, at 589 nm, middle principal value, grain immersion in white light).", "Measured: refractive index 1.511 (powder, at 589 nm, least principal value, grain immersion in white light).", "Measured: refractive index 1.688 (powder, at 589 nm, greatest principal value, grain immersion in white light)."], "structure": {"cell": {"a": 8.833, "b": 3.68, "c": 8.565}, "sites": [["N", "2a", 0, 0, 0], ["N", "2b", 0.5, 0, 0], ["N", "4e", 0.133, 0, 0], ["N", "4g", 0.25, 0.4568, 0.25], ["N", "4h", 0, 0.1017, 0.63], ["H", "8i", 0.1632, 0.3815, 0.708], ["H", "8i", 0.2097, 0.2945, 0.1605]], "relaxed_in": "r²SCAN+rVV10", "starting_structure": "a measured one from the Crystallography Open Database"}, "ground_state": {"method": "r²SCAN+rVV10", "program": "dft", "energy_above_hull_meV_per_atom": 178, "magnetic_order": "none"}, "notes_on_the_results": {"notes": ["Every transition is moved up by 0.95 eV, which makes the least direct gap 5.69 eV, as in HSE06. The band gap in HSE06 is 5.53 eV, and without phonons nothing is absorbed between the two.", "The transition across r²SCAN+rVV10's least direct gap, at the zone-boundary point k = (0, 0.5, 0), is forbidden or nearly so: its Kane energy 2|p|²/m is under 0.01 eV. The first transition at that point whose mean Kane energy is 1 eV or more lies 0.29 eV higher.", "Some polarisation reaches 1 per μm at 5.85 eV, and at 6.05 eV all of them do, a spread of 0.21 eV. By axis, it is first reached at 5.85 eV along a, 6.05 eV along b and 5.91 eV along c.", "Up to 13 eV, the mean ε₂, smoothed by 0.1 eV, has peaks of 13 at 7.0 eV, 0.65 at 10.6 eV and 3.4 at 11.9 eV.", "The remaining notes are on the crystal's structure and ground state.", "Its volume ends 5% smaller than in the measured structure from which it began. The calculation leaves out thermal and zero-point expansion."]}, "run_times": {"this_property": ["HSE06 single point with band energies (32 atoms, 45 k-points, bands at 7 k-points): 22 s on 16 vCPUs (Intel Xeon).", "r²SCAN+rVV10 single point with independent-particle optics (32 atoms, 72 k-points, 36-point k-mesh for the optics, 120 bands, k·p interpolation between the k-points): 15 s on 16 vCPUs (Intel Xeon).", "r²SCAN+rVV10 single point with independent-particle optics (32 atoms, 72 k-points, 1 k-point for the optics, 50 empty bands): 14 s on 16 vCPUs (Intel Xeon).", "Together these used 14 vCPU-minutes."]}}